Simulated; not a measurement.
{"formula": "Ni2CoS6", "space_group": "C2/m", "property": "orbital make-up of the electronic states", "method": {"name": "r²SCAN+rVV10, with Löwdin's projections of the states", "program": "our DFT code", "known_error": "In our tests on 61 crystals, our DFT code and VASP agreed within 0.05 eV on a centre and 1 point on a share nine times in ten, but another choice of orbitals often changes a share by 10 to 60% of itself, and typically moves a centre by 0.1 eV, or by 0.3 for an early metal's d and 0.7 for a metal's p."}, "notes": ["Our DFT code projects the states on free atoms' orbitals, made orthogonal by Löwdin's method, and our own script averages over energy, so counts and shares are approximate.", "A shell's centre is the mean energy of the middle 80% of its filled states, over all its element's atoms, and its marks are the means around their 10% and 90% points. Its count includes its share of the bonds, so a formally empty shell has one too.", "Energies are from the Fermi level, and states are counted down to −12 eV, or −17 for S 3p. A shell may have gaps between its marks, so its centre is a mean and needn't be a level. Weight in a distant band can pull a mark far out, and the centre too.", "Densities of states are of both spins, and are converged to about 5%, except beside narrow peaks and in dips. Those at the Fermi level are averaged over about 0.1 eV, so beside a steep edge they take in its tail.", "The rest of the states lies in shells that aren't named, such as most elements' outer s, or in no orbital, as between the atoms. Most metals' empty p shells aren't projected on, so their neighbours' counts and shares take in part of that weight."], "structure": {"cell": {"a": 10.24, "b": 3.364, "c": 10.238, "beta": 123.24}, "sites": [["Ni", "4i", 0.3329, 0, 0.667], ["Co", "2a", 0, 0, 0], ["S", "4i", 0.1048, 0, 0.4342], ["S", "4i", 0.2272, 0, 0.2288], ["S", "4i", 0.4394, 0, 0.102]], "relaxed_in": "r²SCAN+rVV10", "starting_structure": "a calculated one from the Alexandria database"}, "values": {"filled_shells": {"Ni 3d": {"electrons_per_atom": 8.4, "centre_eV": -3.01, "lower_mark_eV": -4.9, "upper_mark_eV": -1.5}, "Co 3d": {"electrons_per_atom": 7.6, "centre_eV": -1.85, "lower_mark_eV": -4.4, "upper_mark_eV": -0.6}, "S 3p": {"electrons_per_atom": 4.4, "centre_eV": -3.59, "lower_mark_eV": -6.0, "upper_mark_eV": -0.8}}, "states_at_the_fermi_level_per_eV_per_atom": 0.27, "mean_states_per_eV_per_atom_in_ranges_from_the_fermi_level": {"−1.5 to 0 eV": 0.8, "−0.3 to 0 eV": 0.41, "0 to 0.3 eV": 0.19, "0 to 1.5 eV": 0.5}, "shares_at_the_fermi_level_percent": {"S 3p": 66, "Co 3d": 20, "Ni 3d": 10, "the rest": 3}, "states_at_the_fermi_level_per_eV_per_atom_of_its_element": {"Ni 3d": 0.12, "Co 3d": 0.5, "S 3p": 0.27}}, "ground_state": {"method": "r²SCAN+rVV10", "program": "our DFT code", "energy_above_hull_meV_per_atom": 127, "magnetic_order": "none"}, "notes_on_the_results": {"notes": ["Within 1.5 eV of the Fermi level the density of states, per eV and atom and averaged over about 0.1 eV, is highest (1.19) at −1.10 eV. Within 1.5 eV of the Fermi level it is lowest (0.12) at +0.35 eV."]}, "run_times": {"this_property": ["Our DFT code, r²SCAN+rVV10 single point with density of states (9 atoms, 11×11×11 k-mesh, 21×21×21 k-mesh for the density of states): 1.7 min on 16 vCPUs (Intel Xeon)."]}}